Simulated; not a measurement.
{"formula": "Cs2Cd3I8", "space_group": "Cm", "property": "orbital make-up of the electronic states", "method": {"name": "r²SCAN+rVV10, with Löwdin's projections of the states", "program": "our DFT code", "known_error": "In our tests on 61 crystals, our DFT code and VASP agreed within 0.05 eV on a centre and 1 point on a share nine times in ten, but another choice of orbitals often changes a share by 10 to 60% of itself, and typically moves a centre by 0.1 eV, or by 0.3 for an early metal's d and 0.7 for a metal's p."}, "notes": ["Our DFT code projects the states on free atoms' orbitals, made orthogonal by Löwdin's method, and our own script averages over energy, so counts and shares are approximate.", "A shell's centre is the mean energy of the middle 80% of its filled states, over all its element's atoms, and its marks are the means around their 10% and 90% points. Its count includes its share of the bonds, so a formally empty shell has one too.", "In our tests against measurement (in arXiv:1505.05245 and arXiv:2007.11150), r²SCAN put the d states of Zn and Cd 1.6 to 3.2 eV too high.", "Energies are from the valence-band top, and states are counted down to −17 eV. A shell may have gaps between its marks, so its centre is a mean and needn't be a level. Weight in a distant band can pull a mark far out, and the centre too.", "The shares of the highest filled and the lowest empty state are means over any states that are degenerate with them. Those within 0.3 eV can differ, since a flatter band nearby can outweigh that state.", "The empty d shell of Cs isn't projected on, so the other atoms' shares take in part of that weight.", "These states are calculated without spin–orbit coupling, which would split Cs 5p and I 5p.", "The remaining notes are on the crystal's structure and ground state.", "The gap of a halide in r²SCAN+rVV10 is typically 25 to 35% too narrow, by our tests.", "With spin–orbit coupling a gap in r²SCAN+rVV10 is usually too narrow, so it needn't be nearer the real one than the gap without."], "caution": "Some of these results are doubtful; see the notes after them.", "values": {"filled_shells": {"Cs 5p": {"electrons_per_atom": 6.0, "centre_eV": -7.19, "lower_mark_eV": -7.3, "upper_mark_eV": -7.1}, "Cd 4d": {"electrons_per_atom": 10.0, "centre_eV": -7.72, "lower_mark_eV": -7.9, "upper_mark_eV": -7.5}, "I 5p": {"electrons_per_atom": 5.6, "centre_eV": -1.18, "lower_mark_eV": -2.9, "upper_mark_eV": -0.3}}, "shares_within_0.3_eV_of_the_valence_band_top_percent": {"I 5p": 97, "Cd 4d": 1, "the rest": 2}, "shares_within_0.3_eV_of_the_conduction_band_bottom_percent": {"I 5p": 28, "the rest": 72}, "shares_of_the_highest_filled_state_percent": {"I 5p": 97, "Cd 4d": 2, "the rest": 1}, "shares_of_the_lowest_empty_state_percent": {"I 5p": 24, "the rest": 75}}, "structure": {"cell": {"a": 7.403, "b": 21.877, "c": 7.681, "beta": 109.85}, "sites": [["Cs", "4b", 0, 0.1291, 0], ["Cd", "2a", 0.2579, 0, 0.5466], ["Cd", "4b", 0.3722, 0.1955, 0.632], ["I", "2a", 0.3111, 0, 0.9169], ["I", "2a", 0.8949, 0, 0.2905], ["I", "4b", 0.4648, 0.3077, 0.4929], ["I", "4b", 0.4844, 0.0962, 0.4641], ["I", "4b", 0.5082, 0.1938, 1.0092]], "relaxed_in": "r²SCAN+rVV10", "starting_structure": "a guess, made by putting other elements into another crystal's structure, and relaxing or resizing it with learned potentials"}, "ground_state": {"method": "r²SCAN+rVV10", "program": "our DFT code", "energy_above_hull_meV_per_atom": 18, "magnetic_order": "none"}, "notes_on_the_results": {"notes": ["The highest energy at which Cs 5p holds most of the states is −7.09 eV, and the next band begins 3.15 eV above that.", "The rest of the states lies in shells that aren't named, such as most elements' outer s, or in no orbital, as between the atoms. At the conduction-band bottom it is so large that the named shells are a poor description. Most metals' empty p shells aren't projected on, so their neighbours' counts and shares take in part of that weight.", "The remaining notes are on the crystal's structure and ground state.", "The crystal's relaxation moved far from the starting structure."]}, "run_times": {"this_property": ["Our DFT code, r²SCAN+rVV10 single point with density of states (13 atoms, 4×4×4 k-mesh, 648-point k-mesh for the density of states): 5.6 min on 16 vCPUs (Intel Xeon)."]}}